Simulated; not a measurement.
{"formula": "Rb2NaCrOF5", "space_group": "Fmm2", "property": "magnetic ground state among collinear orders", "method": {"name": "r²SCAN+U (U = 1 eV on Cr)", "program": "dft", "known_error": "On oxides and halides with a U in our tests, it told rightly whether a magnet has a net moment or is an antiferromagnet in 158 of 184, missed measured ordered moments by 0.3 μB on average, and gave an order to 10 of 11 that really have none. Its competing phases and elements may have used any of our builds. Put on one zero, their energies agreed within 0.13 meV per atom in nine of ten, but about one magnetic run in fifty ended in another state."}, "notes": ["The moments are spins alone, and a site's is that within a sphere whose radius is about 0.4 of its atom's shortest bond.", "In our tests on five chlorides and bromides, the gap in r²SCAN with a U was up to 1.5 eV too narrow. We have tested no fluoride, whose gap may be several eV too narrow.", "With a U, an order of the d orbitals can distort a crystal far more than it really does."], "caution": "Some of these results are doubtful; see the notes after them.", "values": {"magnetic_order": "ferromagnetic", "kind_of_order_is_decided_in_this_method": false, "net_moment_μB_per_formula_unit": 2.0, "magnetisation_T": 0.16, "site_moments_μB": {"Cr": 1.63, "O": -0.15}, "list_of_orders": [{"order": "spins opposed in all of the Cr–Cr pairs at 5.90 Å and half at 5.94 Å", "energy_meV_per_magnetic_atom": 0.0}, {"order": "parallel spins", "energy_meV_per_magnetic_atom": 0}, {"order": "spins opposed in half of the Cr–Cr pairs at 5.90 Å and half at 5.94 Å", "energy_meV_per_magnetic_atom": 0.3}, {"order": "spins opposed in none of the Cr–Cr pairs at 5.90 Å and all at 5.94 Å", "energy_meV_per_magnetic_atom": 0.6}]}, "structure": {"cell": {"a": 8.338, "b": 8.458, "c": 8.351}, "sites": [["Rb", "8b", 0.25, 0.25, 0], ["Na", "4a", 0, 0, 0.2502], ["Cr", "4a", 0, 0, 0.737], ["O", "4a", 0, 0, 0.536], ["F", "4a", 0, 0, 0.9769], ["F", "8c", 0, 0.2274, 0.7499], ["F", "8d", 0.2257, 0, 0.7595]], "relaxed_in": "r²SCAN+U (U = 1 eV on Cr)", "starting_structure": "a calculated one from the Alexandria database"}, "ground_state": {"method": "r²SCAN+U", "program": "dft", "energy_above_hull_meV_per_atom": 74}, "notes_on_the_results": {"notes": ["By their coarse meshes of k-points, the list's energies can be several meV off.", "The lowest orders that were compared lie within 1 meV per magnetic atom of each other, so in this method the crystal would order only below about 10 K, if at all, unless other pairs of spins couple more strongly.", "The crystal's structure is within 0.1 Å of space group I4mm.", "The crystal's relaxation began in space group I4mm with 10 atoms in the primitive cell, and didn't keep that symmetry.", "The magnetic order is undecided, since the lowest states are too close to rank with confidence. One of them has opposed spins and no net moment, and the values are for another.", "This is the lowest state found from six collinear starts. The list's distances and energies, per Cr, are from rougher runs with fewer k-points, on the structure relaxed from parallel spins. With the full k-points, and relaxed only where that promised a gain, the best other state lies within 0.1 meV per Cr of it. In the rougher runs, an opposed order at +0.6 meV per Cr has a gap in r²SCAN+U that is 0.16 eV wider than parallel spins'. The list leaves out the state without moments, which lies at +1340.", "The electrons with a U may settle in several states, and this is the lowest that a search found in this cell. The orbitals with a U have less symmetry than the starting structure, and the atoms were free to follow. A run that starts from free atoms' orbitals, with high parallel spins, ends instead in a metal. That lies 16 meV per atom above the lowest state that a search of the orbitals finds, with both on a starting guess that a learned potential had relaxed and DFT hadn't."]}}